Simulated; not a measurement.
{"formula": "C11H15N3O7", "space_group": "P-1", "property": "electric field gradients and quadrupole couplings", "method": {"name": "r²SCAN+rVV10", "program": "dft", "known_error": "In our tests on 74 crystals, 83 quadrupole couplings of various elements lay typically 10% from the measured ones, and within 25% four times in five, though small ones can be far off."}, "notes": ["The gradients are for atoms at rest. Vzz is the tensor's principal value of largest size. A coupling is the size of eQVzz/h, for the isotope's tabulated quadrupole moment Q (Stone, IAEA, INDC(NDS)-0833, 2021). A site's number counts its element's sites in the structure's order.", "Our tests had no ²H, and no ¹⁴N in a molecule. Where water or a CH₃, NH₃ or NH₄ group turns, a measured coupling is an average, and can be far smaller.", "The remaining notes are on the crystal's structure and ground state.", "In a crystal of molecules, the gap in r²SCAN+rVV10 was typically 35 to 45% narrower than by G₀W₀ in our tests."], "caution": "Some of these results are doubtful; see the notes after them.", "values": {"sites": {"C1": {"Vzz_1e21_V_per_m2": 0.77, "asymmetry": 0.35}, "C2": {"Vzz_1e21_V_per_m2": 3.46, "asymmetry": 0.7}, "C3": {"Vzz_1e21_V_per_m2": 3.78, "asymmetry": 0.26}, "C4": {"Vzz_1e21_V_per_m2": 4.03, "asymmetry": 0.19}, "C5": {"Vzz_1e21_V_per_m2": 1.14, "asymmetry": 0.83}, "C6": {"Vzz_1e21_V_per_m2": 2.61, "asymmetry": 0.71}, "C7": {"Vzz_1e21_V_per_m2": 3.31, "asymmetry": 0.4}, "C8": {"Vzz_1e21_V_per_m2": 3.96, "asymmetry": 0.23}, "C9": {"Vzz_1e21_V_per_m2": 2.71, "asymmetry": 0.58}, "C10": {"Vzz_1e21_V_per_m2": 3.86, "asymmetry": 0.18}, "C11": {"Vzz_1e21_V_per_m2": 0.89, "asymmetry": 0.42}, "H1": {"Vzz_1e21_V_per_m2": 2.76, "asymmetry": 0.03, "isotope": "2H", "quadrupole_coupling_size_MHz": 0.191, "highest_NQR_line_MHz": 0.145}, "H2": {"Vzz_1e21_V_per_m2": 2.84, "asymmetry": 0.04, "isotope": "2H", "quadrupole_coupling_size_MHz": 0.196, "highest_NQR_line_MHz": 0.149}, "H3": {"Vzz_1e21_V_per_m2": 2.79, "asymmetry": 0.03, "isotope": "2H", "quadrupole_coupling_size_MHz": 0.193, "highest_NQR_line_MHz": 0.146}, "H4": {"Vzz_1e21_V_per_m2": 2.86, "asymmetry": 0.01, "isotope": "2H", "quadrupole_coupling_size_MHz": 0.197, "highest_NQR_line_MHz": 0.148}, "H5": {"Vzz_1e21_V_per_m2": 2.43, "asymmetry": 0.04, "isotope": "2H", "quadrupole_coupling_size_MHz": 0.168, "highest_NQR_line_MHz": 0.128}, "H6": {"Vzz_1e21_V_per_m2": 2.14, "asymmetry": 0.21, "isotope": "2H", "quadrupole_coupling_size_MHz": 0.148, "highest_NQR_line_MHz": 0.119}, "H7": {"Vzz_1e21_V_per_m2": 2.64, "asymmetry": 0.08, "isotope": "2H", "quadrupole_coupling_size_MHz": 0.183, "highest_NQR_line_MHz": 0.141}, "H8": {"Vzz_1e21_V_per_m2": 2.75, "asymmetry": 0.04, "isotope": "2H", "quadrupole_coupling_size_MHz": 0.19, "highest_NQR_line_MHz": 0.144}, "H9": {"Vzz_1e21_V_per_m2": 2.68, "asymmetry": 0.08, "isotope": "2H", "quadrupole_coupling_size_MHz": 0.185, "highest_NQR_line_MHz": 0.143}, "H10": {"Vzz_1e21_V_per_m2": 2.79, "asymmetry": 0.02, "isotope": "2H", "quadrupole_coupling_size_MHz": 0.192, "highest_NQR_line_MHz": 0.145}, "H11": {"Vzz_1e21_V_per_m2": 2.83, "asymmetry": 0.02, "isotope": "2H", "quadrupole_coupling_size_MHz": 0.195, "highest_NQR_line_MHz": 0.147}, "H12": {"Vzz_1e21_V_per_m2": 2.8, "asymmetry": 0.03, "isotope": "2H", "quadrupole_coupling_size_MHz": 0.193, "highest_NQR_line_MHz": 0.146}, "H13": {"Vzz_1e21_V_per_m2": 2.67, "asymmetry": 0.07, "isotope": "2H", "quadrupole_coupling_size_MHz": 0.185, "highest_NQR_line_MHz": 0.141}, "H14": {"Vzz_1e21_V_per_m2": 2.81, "asymmetry": 0.02, "isotope": "2H", "quadrupole_coupling_size_MHz": 0.194, "highest_NQR_line_MHz": 0.147}, "H15": {"Vzz_1e21_V_per_m2": 2.7, "asymmetry": 0.07, "isotope": "2H", "quadrupole_coupling_size_MHz": 0.186, "highest_NQR_line_MHz": 0.143}, "O1": {"Vzz_1e21_V_per_m2": -13.1, "asymmetry": 0.31, "isotope": "17O", "quadrupole_coupling_size_MHz": 8.1, "highest_NQR_line_MHz": 2.39}, "O2": {"Vzz_1e21_V_per_m2": 11.6, "asymmetry": 0.14, "isotope": "17O", "quadrupole_coupling_size_MHz": 7.2, "highest_NQR_line_MHz": 2.15}, "O3": {"Vzz_1e21_V_per_m2": -22.1, "asymmetry": 0.72, "isotope": "17O", "quadrupole_coupling_size_MHz": 13.7, "highest_NQR_line_MHz": 3.79}, "O4": {"Vzz_1e21_V_per_m2": -13.3, "asymmetry": 0.63, "isotope": "17O", "quadrupole_coupling_size_MHz": 8.26, "highest_NQR_line_MHz": 2.32}, "O5": {"Vzz_1e21_V_per_m2": -22.1, "asymmetry": 0.71, "isotope": "17O", "quadrupole_coupling_size_MHz": 13.7, "highest_NQR_line_MHz": 3.81}, "O6": {"Vzz_1e21_V_per_m2": -22.6, "asymmetry": 0.68, "isotope": "17O", "quadrupole_coupling_size_MHz": 14.0, "highest_NQR_line_MHz": 3.89}, "O7": {"Vzz_1e21_V_per_m2": -21.7, "asymmetry": 0.74, "isotope": "17O", "quadrupole_coupling_size_MHz": 13.5, "highest_NQR_line_MHz": 3.72}, "N1": {"Vzz_1e21_V_per_m2": 2.19, "asymmetry": 0.97, "Vzz_axis": "at 86° to the line to its nearest atom, an H", "isotope": "14N", "quadrupole_coupling_size_MHz": 1.08, "highest_NQR_line_MHz": 1.08}, "N2": {"Vzz_1e21_V_per_m2": -2.1, "asymmetry": 0.23, "Vzz_axis": "at 62° to its shortest bond (to O)", "isotope": "14N", "quadrupole_coupling_size_MHz": 1.04, "highest_NQR_line_MHz": 0.838}, "N3": {"Vzz_1e21_V_per_m2": -1.98, "asymmetry": 0.32, "Vzz_axis": "at 61° to its shortest bond (to O)", "isotope": "14N", "quadrupole_coupling_size_MHz": 0.98, "highest_NQR_line_MHz": 0.814}}}, "structure": {"cell": {"a": 7.119, "b": 9.856, "c": 10.608, "alpha": 66.45, "beta": 79.69, "gamma": 72.02}, "sites": [["C", "2i", 0.0277, 0.2996, -0.0025], ["C", "2i", 0.1134, 0.851, 0.3356], ["C", "2i", 0.1748, 0.7281, 0.9846], ["C", "2i", 0.1797, 0.578, 0.3778], ["C", "2i", 0.1837, 0.6879, 0.4256], ["C", "2i", 0.2446, 0.423, 0.4581], ["C", "2i", 0.2532, 0.6483, 0.5593], ["C", "2i", 0.3132, 0.3765, 0.587], ["C", "2i", 0.3157, 0.4851, 0.6375], ["C", "2i", 0.4186, 0.8495, 0.8054], ["C", "2i", 0.4306, 0.9639, 0.8631], ["H", "2i", 0.0398, 0.3549, 0.0656], ["H", "2i", 0.0517, 0.3757, 0.8916], ["H", "2i", 0.1448, 0.1927, 0.0179], ["H", "2i", 0.126, 0.6133, 0.2774], ["H", "2i", 0.112, 0.922, 0.8088], ["H", "2i", 0.1821, 0.8979, 0.4743], ["H", "2i", 0.1812, 0.7936, 0.0448], ["H", "2i", 0.2125, 0.761, 0.7758], ["H", "2i", 0.2916, 0.6213, 0.0142], ["H", "2i", 0.3103, 0.0683, 0.8295], ["H", "2i", 0.3641, 0.2559, 0.6481], ["H", "2i", 0.4247, 0.9171, 0.9752], ["H", "2i", 0.4417, 0.8927, 0.6934], ["H", "2i", 0.4294, 0.0055, 0.1743], ["H", "2i", 0.4727, 0.2603, 0.153], ["O", "2i", 0.044, 0.8896, 0.2246], ["O", "2i", 0.1272, 0.9549, 0.3793], ["O", "2i", 0.1726, 0.3533, 0.2939], ["O", "2i", 0.2615, 0.7512, 0.5987], ["O", "2i", 0.2822, 0.1729, 0.4854], ["O", "2i", 0.3674, 0.5155, 0.8323], ["O", "2i", 0.4835, 0.2911, 0.8192], ["N", "2i", 0.2197, 0.8179, 0.8372], ["N", "2i", 0.2335, 0.3086, 0.4092], ["N", "2i", 0.3935, 0.4274, 0.7712]], "relaxed_in": "r²SCAN+rVV10", "starting_structure": "a measured one from the Crystallography Open Database"}, "ground_state": {"method": "r²SCAN+rVV10", "program": "dft", "energy_above_hull_meV_per_atom": 352, "magnetic_order": "none"}, "notes_on_the_results": {"notes": ["By Löwdin's projections, N1's p orbital along the axis of Vzz holds 1.22 electrons, and the two across it 1.37 each on average; N2's p orbital along the axis of Vzz holds 1.12 electrons, and the two across it 1.07 each on average; N3's p orbital along the axis of Vzz holds 1.12 electrons, and the two across it 1.07 each on average. These counts move charge from anions to cations, so they compare only between sites with like neighbours, and to about 0.03 electron. In our tests an imbalance of under 0.2 electron followed the gradient poorly.", "Where the asymmetry is near 1, Vzz's sign and axis say little.", "The remaining notes are on the crystal's structure and ground state.", "Its volume ends 7% smaller than in the measured structure from which it began. The calculation leaves out thermal and zero-point expansion."]}, "run_times": {"this_property": ["r²SCAN+rVV10 single point with electric field gradients (72 atoms, 72 k-points): 51 s on 16 vCPUs (Intel Xeon).", "r²SCAN+rVV10 single point (72 atoms, 72 k-points): 32 s on 16 vCPUs (AMD EPYC).", "Together these used 22 vCPU-minutes."]}}